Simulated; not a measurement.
{"material": "PbSn₀.₂₅Ti₀.₇₅O₃/AgNbO₃ on AgNbO₃(001)", "family": "junctions of perovskite oxides", "design": {"substrate": "AgNbO3", "face": "001", "first": "PbSn0.25Ti0.75O3", "second": "AgNbO3"}, "junction": "PbSn₀.₂₅Ti₀.₇₅O₃/AgNbO₃ on AgNbO₃(001)", "structure": "perovskite", "substrate": "AgNbO₃", "face": "(001)", "method": {"program": "dft", "version": "0.2.0 for most permittivities and relaxations of superlattices", "settings": "PAW at 520 eV. Each layer is relaxed in r²SCAN as a strained bulk crystal. Its band edges are those of a dielectric-dependent hybrid, which is PBE0 with its share of exact exchange set once to the inverse of the layer's electronic permittivity in r²SCAN. r²SCAN adds the shifts from a finer k-mesh and from spin–orbit coupling. The potentials at the atoms of an r²SCAN superlattice line up the two layers, whose middles are held while the interfaces relax, and the barriers are the mean of its two interfaces'."}, "check_against_measurements": {"summary": "The barrier for holes was compared with five measured junctions (Schafranek et al., 2011; Treske et al., 2015; Baniecki et al., 2017; Kim et al., 2019; Hoffmann et al., 2026), which are too few for a verdict. Two of the five are photoemission values that their authors think 0.3 and 0.4 eV too small, and two more junctions were left out since laboratories disagree. Its mean error was 0.58 eV in a value, more than the measured values' mean size of 0.34 eV, and 0.43 eV in a change between two junctions, which beats predicting no change (0.73 eV) only through one of the five. Two barriers calculated as 1.1 eV were measured as 0.16 and 0.30 eV, and one calculated as −0.54 eV as 0.15 eV. HSE06, which hadn't been chosen beforehand, did better on the same five, with 0.37 eV in a value and 0.16 eV in a change. The barrier for electrons did worse than predicting no change, with a mean error of 1.2 eV on six junctions, whose values were derived from valence offsets and gaps, or from tunnelling fits that their authors call underestimates (Kim et al., 2017 and 2019; Cho et al., 2021). Alloys and the gaps are unchecked.", "properties": {"barrier for holes": {"bar": "missed, with too few cases, an error in a change of 0.43 eV, against a bar of 0.35 and 0.73 for predicting no change, and an error in a value of 0.58 eV, against a bar of 0.17", "least_change_taken_as_resolved": "0.75 eV"}}, "failed": {"barrier for electrons": "an error in a change of 0.83 eV, against a bar of 0.13 and 0.27 for predicting no change"}}, "warnings": "An alloy is one small ordered cell, the interfaces are undoped, and the atoms don't vibrate. Whether a layer could be grown, or would relax its strain, separate or take another structure, is untested. Each bulk layer keeps a centre of inversion, so a ferroelectric is calculated unpolarised. The superlattice's free planes can polarise. In five junctions with a titanate, barring their moves in the plane changed the r²SCAN line-up by up to 0.05 eV. Relaxed in the DFT code's r²SCAN, eleven alloys' lattice constants lay from 0.1% below to 0.8% above the interpolated ones, so an alloy's strains can be out by that much. Two B cations in equal amounts are in rock-salt order, whose gap may be far from a random alloy's. The layers share an AO plane at one interface and a BO₂ plane at the other, and the barriers are the mean of the two. Those planes leave no charge even where the cations' valences differ, so any electron gas is left out.", "definitions": "The barrier for electrons is the second layer's conduction edge less the first's, and that for holes is the first's valence edge less the second's. Of the four methods, the last is the result, and the only one that the check against measurements speaks of. The substrate only sets the lattice in the plane. Strain is positive under tension, against a lattice that in an alloy is interpolated linearly between calculated ones.", "barriers_from_the_first_layer_into_the_second_eV": {"r²SCAN": {"electrons": -0.363, "holes": 0.045}, "HSE06": {"electrons": -0.566, "holes": 0.44}, "dielectric-dependent hybrid": {"electrons": -0.491, "holes": 0.236}, "that hybrid with spin–orbit coupling": {"electrons": -0.462, "holes": 0.164}}, "calculated_alignment": "staggered (type II)", "layers": [{"material": "PbSn₀.₂₅Ti₀.₇₅O₃", "is_an_ordered_model_of_an_alloy": true, "strains_along_the_cell_vectors_in_the_plane_percent": [-1.03, -1.03], "principal_strains_in_the_plane_percent": [-1.03, -1.03], "strain_along_the_growth_percent": 1.18, "mean_bonds_A": {"Sn–O": 2.047, "Ti–O": 1.971}, "mean_B_O_B_angles_degrees": {"in the plane": 167.3, "across the plane": 174.1}, "electronic_permittivity_r2scan": 6.96, "share_of_exact_exchange": 0.144, "orbitals_of_the_edges_r2scan": {"valence": {"O 2p": 0.723, "Pb 6s": 0.27}, "conduction": {"Ti 3d": 0.999}}, "gap_eV": {"r²SCAN": 1.858, "HSE06": 2.677, "dielectric-dependent hybrid": 2.583, "that hybrid with spin–orbit coupling": 2.561}, "structure_before_relaxing_A": {"symbols": ["O", "O", "O", "O", "O", "O", "O", "O", "O", "O", "O", "O", "Sn", "Ti", "Ti", "Ti", "Pb", "Pb", "Pb", "Pb"], "cell": [[5.555, 0.0, 0.0], [0.0, 5.555, 0.0], [0.0, 0.0, 7.987625]], "positions": [[1.249875, 1.527625, -0.19969], [4.027375, 1.249875, 0.19969], [1.527625, 4.305125, -0.19969], [4.305125, 4.027375, 0.19969], [0.277751, 0.0, 1.996906], [2.499749, 2.7775, 1.996906], [1.249875, 1.527625, 4.193503], [4.027375, 1.249875, 3.794122], [1.527625, 4.305125, 4.193503], [4.305125, 4.027375, 3.794122], [-0.277751, 0.0, 5.990719], [3.055251, 2.7775, 5.990719], [0.0, 0.0, 0.0], [2.7775, 2.7775, 0.0], [0.0, 0.0, 3.993813], [2.7775, 2.7775, 3.993813], [2.7775, 0.0, 1.996906], [0.0, 2.7775, 1.996906], [2.7775, 0.0, 5.990719], [0.0, 2.7775, 5.990719]]}, "structure_after_relaxing_A": {"symbols": ["O", "O", "O", "O", "O", "O", "O", "O", "O", "O", "O", "O", "Sn", "Ti", "Ti", "Ti", "Pb", "Pb", "Pb", "Pb"], "cell": [[5.555, 0.0, 0.0], [0.0, 5.555, 0.0], [-0.005722, -0.021916, 8.03194]], "positions": [[1.187215, 1.631485, 8.016252], [3.903884, 1.196139, 0.087755], [1.645395, 4.336945, 7.944186], [4.362063, 3.901598, 0.015689], [0.085468, -0.072837, 2.059726], [2.698899, 2.833572, 2.020212], [1.452176, 1.313056, 4.028565], [4.226535, 1.442204, 3.930893], [1.322743, 4.090879, 4.101047], [4.097103, 4.220028, 4.003375], [5.463811, 0.05092, 5.972214], [2.850379, 2.699511, 6.011728], [0.0, -0.0, 0.0], [2.7775, 2.7775, 0.0], [-0.002861, -0.010958, 4.01597], [2.774639, 2.766542, 4.01597], [2.763426, -0.027206, 2.064009], [0.014432, 2.780579, 2.055754], [2.785852, 0.00529, 5.967932], [-0.020154, 2.752505, 5.976186]]}}, {"material": "AgNbO₃", "is_an_ordered_model_of_an_alloy": false, "strains_along_the_cell_vectors_in_the_plane_percent": [0.0, 0.0], "principal_strains_in_the_plane_percent": [-0.0, -0.0], "strain_along_the_growth_percent": 0.13, "mean_bonds_A": {"Nb–O": 1.994}, "mean_B_O_B_angles_degrees": {"in the plane": 159.8, "across the plane": 162.0}, "electronic_permittivity_r2scan": 7.18, "share_of_exact_exchange": 0.139, "orbitals_of_the_edges_r2scan": {"valence": {"O 2p": 0.429, "Ag 4d": 0.57}, "conduction": {"Nb 4d": 0.999}}, "gap_eV": {"r²SCAN": 1.54, "HSE06": 2.551, "dielectric-dependent hybrid": 2.328, "that hybrid with spin–orbit coupling": 2.263}, "structure_before_relaxing_A": {"symbols": ["O", "O", "O", "O", "O", "O", "O", "O", "O", "O", "O", "O", "Nb", "Nb", "Nb", "Nb", "Ag", "Ag", "Ag", "Ag"], "cell": [[5.555, 0.0, 0.0], [0.0, 5.555, 0.0], [0.0, 0.0, 7.856]], "positions": [[1.249875, 1.527625, -0.196399], [4.027375, 1.249875, 0.196399], [1.527625, 4.305125, -0.196399], [4.305125, 4.027375, 0.196399], [0.277752, 0.0, 1.964], [2.499748, 2.7775, 1.964], [1.249875, 1.527625, 4.124399], [4.027375, 1.249875, 3.731601], [1.527625, 4.305125, 4.124399], [4.305125, 4.027375, 3.731601], [-0.277752, 0.0, 5.892], [3.055252, 2.7775, 5.892], [0.0, 0.0, 0.0], [2.7775, 2.7775, 0.0], [0.0, 0.0, 3.928], [2.7775, 2.7775, 3.928], [2.7775, 0.0, 1.964], [0.0, 2.7775, 1.964], [2.7775, 0.0, 5.892], [0.0, 2.7775, 5.892]]}, "structure_after_relaxing_A": {"symbols": ["O", "O", "O", "O", "O", "O", "O", "O", "O", "O", "O", "O", "Nb", "Nb", "Nb", "Nb", "Ag", "Ag", "Ag", "Ag"], "cell": [[5.555, 0.0, 0.0], [0.0, 5.555, 0.0], [0.0, 0.0, 7.865881]], "positions": [[1.192891, 1.581412, 7.648283], [3.970391, 1.196088, 0.217598], [1.584609, 4.358912, 7.648283], [4.362109, 3.973588, 0.217598], [0.306231, 0.05318, 1.96647], [2.471269, 2.83068, 1.96647], [1.192891, 1.581412, 4.150538], [3.970391, 1.196088, 3.715343], [1.584609, 4.358912, 4.150538], [4.362109, 3.973588, 3.715343], [5.248769, -0.05318, 5.899411], [3.083731, 2.72432, 5.899411], [0.0, -0.0, 0.0], [2.7775, 2.7775, 0.0], [0.0, -0.0, 3.932941], [2.7775, 2.7775, 3.932941], [2.779173, -0.045873, 1.96647], [-0.001673, 2.731627, 1.96647], [2.775827, 0.045873, 5.899411], [0.001673, 2.823373, 5.899411]]}}], "superlattice": {"thicknesses_A": {"AgNbO₃": 21.6, "PbSn₀.₂₅Ti₀.₇₅O₃": 26.1}, "atoms_held": [1, 3, 6, 8, 11, 14, 17, 20, 23, 26, 29, 31, 34, 36, 39, 42, 45, 48, 51, 53, 56, 59, 63, 66, 70, 73, 76, 79, 82, 85, 89, 92, 95, 98, 102, 105, 108, 111, 115, 118], "structure_before_relaxing_A": {"symbols": ["O", "O", "O", "O", "O", "O", "O", "O", "O", "O", "O", "O", "O", "O", "O", "O", "O", "O", "O", "O", "O", "O", "O", "O", "O", "O", "O", "O", "O", "O", "O", "O", "O", "Nb", "Nb", "Nb", "Nb", "Nb", "Nb", "Nb", "Nb", "Nb", "Nb", "Nb", "Ag", "Ag", "Ag", "Ag", "Ag", "Ag", "Ag", "Ag", "Ag", "Ag", "Ag", "O", "O", "O", "O", "O", "O", "O", "O", "O", "O", "O", "O", "O", "O", "O", "O", "O", "O", "O", "O", "O", "O", "O", "O", "O", "O", "O", "O", "O", "O", "O", "O", "O", "O", "O", "O", "O", "O", "O", "Sn", "Sn", "Sn", "Ti", "Ti", "Ti", "Ti", "Ti", "Ti", "Ti", "Ti", "Ti", "Ti", "Pb", "Pb", "Pb", "Pb", "Pb", "Pb", "Pb", "Pb", "Pb", "Pb", "Pb", "Pb", "Pb"], "cell": [[5.555, 0.0, 0.0], [0.0, 5.555, 0.0], [-0.018596, -0.071227, 47.734978]], "positions": [[1.174294, 1.510185, 47.51738], [1.192891, 1.581412, 7.648283], [1.192891, 1.581412, 15.514164], [3.970391, 1.196088, 8.083479], [3.970391, 1.196088, 15.94936], [1.566012, 4.287685, 47.51738], [1.584609, 4.358912, 7.648283], [1.584609, 4.358912, 15.514164], [4.362109, 3.973588, 8.083479], [4.362109, 3.973588, 15.94936], [0.306231, 0.05318, 1.96647], [0.306231, 0.05318, 9.832351], [0.306231, 0.05318, 17.698232], [2.471269, 2.83068, 1.96647], [2.471269, 2.83068, 9.832351], [2.471269, 2.83068, 17.698232], [1.192891, 1.581412, 4.150538], [1.192891, 1.581412, 12.016419], [1.192891, 1.581412, 19.8823], [3.970391, 1.196088, 3.715343], [3.970391, 1.196088, 11.581224], [3.970391, 1.196088, 19.447105], [1.584609, 4.358912, 4.150538], [1.584609, 4.358912, 12.016419], [1.584609, 4.358912, 19.8823], [4.362109, 3.973588, 3.715343], [4.362109, 3.973588, 11.581224], [4.362109, 3.973588, 19.447105], [5.248769, 5.50182, 5.899411], [5.248769, 5.50182, 13.765292], [3.083731, 2.72432, 5.899411], [3.083731, 2.72432, 13.765292], [3.083731, 2.72432, 21.631173], [0.0, 0.0, -0.0], [0.0, 0.0, 7.865881], [0.0, 0.0, 15.731762], [2.7775, 2.7775, 7.865881], [2.7775, 2.7775, 15.731762], [0.0, 0.0, 3.932941], [0.0, 0.0, 11.798822], [0.0, 0.0, 19.664703], [2.7775, 2.7775, 3.932941], [2.7775, 2.7775, 11.798822], [2.7775, 2.7775, 19.664703], [2.779173, 5.509127, 1.96647], [2.779173, 5.509127, 9.832351], [2.779173, 5.509127, 17.698232], [5.553327, 2.731627, 1.96647], [-0.001673, 2.731627, 9.832351], [-0.001673, 2.731627, 17.698232], [2.775827, 0.045873, 5.899411], [2.775827, 0.045873, 13.765292], [0.001673, 2.823373, 5.899411], [0.001673, 2.823373, 13.765292], [0.001673, 2.823373, 21.631173], [1.191506, 1.647922, 23.62347], [1.185784, 1.626006, 31.65541], [1.180062, 1.60409, 39.68735], [3.902453, 1.19066, 23.726913], [3.896731, 1.168744, 31.758853], [3.891009, 1.146828, 39.790793], [3.903884, 1.196139, 0.087755], [1.649686, 4.353382, 23.551404], [1.643964, 4.331466, 31.583344], [1.638242, 4.30955, 39.615284], [4.360632, 3.896119, 23.654847], [4.35491, 3.874203, 31.686787], [4.349188, 3.852287, 39.718727], [4.362063, 3.901598, 0.015689], [0.084037, 5.476684, 25.698884], [0.078315, 5.454768, 33.730824], [0.072593, 5.432852, 41.762764], [2.697468, 2.828093, 25.65937], [2.691746, 2.806177, 33.69131], [2.686024, 2.784261, 41.72325], [1.450745, 1.307577, 27.667723], [1.445023, 1.285661, 35.699663], [1.439301, 1.263745, 43.731603], [4.225104, 1.436725, 27.570051], [4.219382, 1.414809, 35.601991], [4.21366, 1.392893, 43.633931], [1.321312, 4.0854, 27.740205], [1.31559, 4.063484, 35.772145], [1.309868, 4.041568, 43.804085], [4.095672, 4.214549, 27.642533], [4.08995, 4.192633, 35.674473], [4.084228, 4.170717, 43.706413], [5.468102, 0.067357, 21.579432], [5.46238, 0.045441, 29.611372], [5.456658, 0.023525, 37.643312], [5.450936, 0.001609, 45.675252], [2.848948, 2.694032, 29.650886], [2.843226, 2.672116, 37.682826], [2.837504, 2.6502, 45.714766], [-0.001431, -0.005479, 23.639158], [-0.007153, -0.027395, 31.671098], [-0.012875, -0.049311, 39.703038], [2.776069, 2.772021, 23.639158], [2.770347, 2.750105, 31.671098], [2.764625, 2.728189, 39.703038], [2.7775, 2.7775, -0.0], [-0.004292, -0.016437, 27.655128], [-0.010014, -0.038353, 35.687068], [-0.015736, -0.060269, 43.719008], [2.773208, 2.761063, 27.655128], [2.767486, 2.739147, 35.687068], [2.761764, 2.717231, 43.719008], [2.761995, -0.032685, 25.703167], [2.756273, 5.500399, 33.735107], [2.750551, 5.478483, 41.767047], [0.013001, 2.7751, 25.694912], [0.007279, 2.753184, 33.726852], [0.001557, 2.731268, 41.758792], [2.790143, 0.021727, 21.57515], [2.784421, -0.000189, 29.60709], [2.778699, -0.022105, 37.63903], [2.772977, -0.044021, 45.67097], [5.533415, 2.747026, 29.615344], [5.527693, 2.72511, 37.647284], [5.521971, 2.703194, 45.679224]]}, "structure_after_relaxing_A": {"symbols": ["O", "O", "O", "O", "O", "O", "O", "O", "O", "O", "O", "O", "O", "O", "O", "O", "O", "O", "O", "O", "O", "O", "O", "O", "O", "O", "O", "O", "O", "O", "O", "O", "O", "Nb", "Nb", "Nb", "Nb", "Nb", "Nb", "Nb", "Nb", "Nb", "Nb", "Nb", "Ag", "Ag", "Ag", "Ag", "Ag", "Ag", "Ag", "Ag", "Ag", "Ag", "Ag", "O", "O", "O", "O", "O", "O", "O", "O", "O", "O", "O", "O", "O", "O", "O", "O", "O", "O", "O", "O", "O", "O", "O", "O", "O", "O", "O", "O", "O", "O", "O", "O", "O", "O", "O", "O", "O", "O", "O", "Sn", "Sn", "Sn", "Ti", "Ti", "Ti", "Ti", "Ti", "Ti", "Ti", "Ti", "Ti", "Ti", "Pb", "Pb", "Pb", "Pb", "Pb", "Pb", "Pb", "Pb", "Pb", "Pb", "Pb", "Pb", "Pb"], "cell": [[5.555, 0.0, 0.0], [0.0, 5.555, 0.0], [-0.018596, -0.071227, 47.734978]], "positions": [[1.258658, 1.418738, 47.562895], [1.192891, 1.581412, 7.648283], [1.150549, 1.611234, 15.482175], [3.970391, 1.196088, 8.083479], [3.935276, 1.149464, 15.911357], [1.486799, 4.18055, 47.533953], [1.584609, 4.358912, 7.648283], [1.627936, 4.393722, 15.544286], [4.362109, 3.973588, 8.083479], [4.404564, 3.936303, 15.96069], [0.255296, 0.005606, 1.979999], [0.306231, 0.05318, 9.832351], [0.265726, 0.161093, 17.675517], [2.535736, 2.842204, 1.951992], [2.471269, 2.83068, 9.832351], [2.498671, 2.76844, 17.683365], [1.156196, 1.621105, 4.108719], [1.192891, 1.581412, 12.016419], [1.178791, 1.614727, 19.930494], [3.934876, 1.116401, 3.716258], [3.970391, 1.196088, 11.581224], [3.947016, 1.184582, 19.544023], [1.634674, 4.390809, 4.137551], [1.584609, 4.358912, 12.016419], [1.641351, 4.432481, 19.709579], [4.42947, 3.907317, 3.733522], [4.362109, 3.973588, 11.581224], [4.387293, 3.963079, 19.399605], [5.248438, 5.494336, 5.899275], [5.248769, 5.50182, 13.765292], [3.061604, 2.711763, 5.895078], [3.083731, 2.72432, 13.765292], [3.001594, 2.913656, 21.617101], [0.004454, 0.119515, 0.076563], [0.0, 0.0, 7.865881], [0.020158, -0.167487, 15.710777], [2.7775, 2.7775, 7.865881], [2.737555, 2.601219, 15.741138], [0.176496, 0.020732, 3.997947], [0.0, 0.0, 11.798822], [-0.110301, -0.051461, 19.59359], [2.965819, 2.732371, 3.871247], [2.7775, 2.7775, 11.798822], [2.64677, 2.769054, 19.703073], [2.822694, 5.494572, 1.904242], [2.779173, 5.509127, 9.832351], [2.790674, 5.461581, 17.667997], [5.63884, 2.830002, 1.888612], [-0.001673, 2.731627, 9.832351], [-0.049435, 2.650732, 17.697651], [2.816361, 0.017193, 5.915216], [2.775827, 0.045873, 13.765292], [0.039505, 2.845536, 5.905441], [0.001673, 2.823373, 13.765292], [-0.085594, 2.776376, 21.75709], [1.21433, 1.636279, 23.467075], [1.185784, 1.626006, 31.65541], [1.204171, 1.577954, 39.67462], [3.920586, 1.244299, 23.723622], [3.896731, 1.168744, 31.758853], [3.887381, 1.136304, 39.772033], [4.001314, 1.208273, 0.09678], [1.620268, 4.365485, 23.631], [1.643964, 4.331466, 31.583344], [1.616275, 4.281019, 39.616785], [4.254764, 3.999462, 23.866538], [4.35491, 3.874203, 31.686787], [4.350593, 3.846488, 39.727365], [4.312664, 3.974573, 0.060756], [0.120156, 5.68633, 25.703474], [0.078315, 5.454768, 33.730824], [0.062929, 5.384144, 41.773894], [2.619058, 2.788544, 25.659446], [2.691746, 2.806177, 33.69131], [2.692169, 2.6743, 41.73453], [1.388555, 1.428628, 27.743963], [1.445023, 1.285661, 35.699663], [1.379921, 1.266578, 43.791065], [4.192696, 1.471446, 27.599345], [4.219382, 1.414809, 35.601991], [4.127353, 1.258067, 43.65453], [1.375415, 4.201926, 27.710938], [1.31559, 4.063484, 35.772145], [1.35405, 4.044976, 43.821705], [4.134868, 4.237202, 27.58497], [4.08995, 4.192633, 35.674473], [4.17048, 4.038975, 43.68638], [5.380328, -0.161775, 21.580603], [5.450849, 0.085586, 29.612298], [5.456658, 0.023525, 37.643312], [5.395869, -0.124763, 45.722587], [2.845308, 2.807887, 29.652157], [2.843226, 2.672116, 37.682826], [2.90124, 2.619372, 45.721595], [-0.018974, -0.004001, 23.630268], [-0.007153, -0.027395, 31.671098], [-0.016137, -0.038647, 39.710023], [2.780429, 2.759551, 23.705199], [2.770347, 2.750105, 31.671098], [2.749136, 2.751005, 39.698804], [2.773768, 2.921833, 0.031682], [0.004696, -0.104755, 27.64615], [-0.010014, -0.038353, 35.687068], [-0.021521, 0.0574, 43.746421], [2.780395, 2.648195, 27.682303], [2.767486, 2.739147, 35.687068], [2.757556, 2.849806, 43.738231], [2.781313, -0.179492, 25.684741], [2.756273, 5.500399, 33.735107], [2.759905, 5.700687, 41.765487], [0.042026, 2.649596, 25.695117], [0.007279, 2.753184, 33.726852], [-0.029296, 2.871998, 41.772615], [2.710519, -0.019397, 21.764681], [2.792949, -0.161884, 29.613415], [2.778699, -0.022105, 37.63903], [2.771288, 0.177364, 45.697222], [5.55858, 2.642173, 29.617655], [5.527693, 2.72511, 37.647284], [5.506322, 2.932094, 45.704418]]}}, "run_times": ["r²SCAN relaxation of a strained layer in the DFT code, 4 runs (20 atoms): 25 to 216 s each on 16 vCPUs (AMD EPYC, Intel Xeon).", "r²SCAN bands and permittivity of a strained layer in the DFT code, 2 runs (20 atoms): 60 to 183 s each on 16 vCPUs (AMD EPYC, Intel Xeon).", "r²SCAN, HSE06, dielectric-dependent hybrid and spin–orbit levels of a strained layer in the DFT code, 2 runs (20 atoms): 115 to 317 s each on 16 vCPUs (AMD EPYC, Intel Xeon).", "r²SCAN relaxation of the superlattice (120 atoms): 651 s on 16 vCPUs (Intel Xeon)."]}